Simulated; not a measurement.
{"formula": "Na2SrNpBr8", "space_group": "P2/m", "property": "relaxed structure and formation energy", "method": {"name": "r²SCAN+U (U = 1 eV on Np)", "program": "dft", "known_error": "On 18 oxides and halides of Np and Pu in our tests, each left out of the fit of its elements' energies, it missed measured formation enthalpies by 0.04 eV per atom on average, but, partly against estimated enthalpies, it put some halides 0.05 to 0.27 too low."}, "notes": ["A learned potential took the relaxation's first steps, and DFT finished it. No distortion of lower symmetry was looked for, except any that an order of spins or orbitals brings, so the crystal may be unstable against one.", "The values with spin–orbit coupling rest on a further run, with no atom moved and the spins started along c. All the others leave it out.", "The hull is built from a list of measured and predicted phases of these elements, in the same method. Most of those were relaxed by a learned potential and then loosely by DFT, which in a few left the potential's cell as it was.", "The energies of the metals with a U, and of O₂, F₂ and Cl₂, each have a shift that is fitted to measured formation enthalpies.", "In our tests on halides, partly against estimated enthalpies, the method favoured trivalent Np too much, by up to 0.25 eV per atom, which bears on the energy above the hull.", "A label such as Br1 counts that element's sites, in the structure's order.", "Our list of phases has no other structure of this formula, so none was compared.", "The moments on neptunium are the spins alone, without the orbital moment, which opposes the spin and is usually as large or larger. The real moments on neptunium, and their order, may be quite different, or they may vanish.", "Neptunium has no stable isotope, so this crystal is radioactive.", "Its gap is called direct or indirect in the zone of the magnetic cell, which is twice as large as the crystal's primitive cell and folds its bands.", "The formation energy isn't corrected for spin–orbit coupling.", "In our tests on NpO₂ and PuO₂, the gap in r²SCAN+U was 0.9 to 1.4 eV too narrow (against the measured gaps in McCleskey et al., J. Appl. Phys. 113, 013515, 2013).", "r²SCAN+U can choose the wrong magnetic order, or give one to a crystal that really has none."], "caution": "Some of these results are doubtful; see the notes after them.", "values": {"formation_energy_eV_per_atom": -1.851, "energy_above_hull_meV_per_atom": 36, "band_gap_eV": 1.49, "gap_is_direct": false, "least_direct_gap_eV": 1.51, "density_g_per_cm3": 4.0, "volume_Å3_per_atom": 34.94, "magnetic_order": "antiferromagnetic", "kind_of_order_is_decided_in_this_method": false, "net_moment_μB_per_formula_unit": 0.0, "band_gap_with_spin_orbit_eV": 1.41, "dimensions_of_bonding": 3, "is_polar": false, "nearest_neighbours_Å": {"Np–Br": 2.77, "Na–Br": 2.85, "Sr–Br": 2.93}, "neighbours": {"Na": "6 Br (2 at 2.85, 2 at 3.07 and 2 at 3.10 Å) [NaBr₆ octahedron, angles 82 to 98°]", "Sr": "6 Br (2 at 2.93 and 4 at 3.13 Å) [SrBr₆ octahedron, angles 76 to 104°]", "Np": "6 Br (2 at 2.77 and 4 at 2.79 Å) [NpBr₆ octahedron]", "Br1": "2 Na at 2.85 Å and 1 Sr at 2.93 Å", "Br2": "1 Np at 2.77 Å and 2 Na at 3.10 Å", "Br3": "1 Np at 2.79 Å, 1 Na at 3.07 Å and 1 Sr at 3.13 Å"}, "lowest_mixture_of_other_formulas": [{"formula": "Na2NpBr6", "space_group": "P-3m1", "share_of_atoms": 0.75, "formation_energy_eV_per_atom": -1.71, "structure_is_by_analogy": true}, {"formula": "SrBr2", "space_group": "Pnma", "share_of_atoms": 0.25, "formation_energy_eV_per_atom": -2.42, "structure_is_from": "the Materials Project"}], "energy_above_that_mixture_meV_per_atom": 36}, "structure": {"cell": {"a": 6.699, "b": 8.937, "c": 7.008, "beta": 92.19}, "sites": [["Na", "2i", 0, 0.2393, 0], ["Sr", "1g", 0.5, 0, 0.5], ["Np", "1h", 0.5, 0.5, 0.5], ["Br", "2m", 0.2301, 0, 0.1614], ["Br", "2n", 0.2473, 0.5, 0.1785], ["Br", "4o", 0.2689, 0.2756, 0.6574]], "relaxed_in": "r²SCAN+U (U = 1 eV on Np)", "before_relaxation": {"source": "a calculated one from the Alexandria database", "space_group": "P2/m", "cell": {"a": 6.886, "b": 9.01, "c": 7.116, "beta": 93.19}, "sites": [["Na", "2i", 0, 0.2378, 0], ["Sr", "1g", 0.5, 0, 0.5], ["Np", "1h", 0.5, 0.5, 0.5], ["Br", "2m", 0.2255, 0, 0.167], ["Br", "2n", 0.2425, 0.5, 0.1864], ["Br", "4o", 0.2813, 0.2766, 0.66]]}}, "notes_on_the_results": {"notes": ["Through its 6 Br, Na shares edges with 2 Na, and corners with 4 Sr and 4 Np. Through its 6 Br, Sr shares edges with 2 Np, and corners with 8 Na. Through its 6 Br, Np shares edges with 2 Sr, and corners with 8 Na.", "The formation energy is relative to bcc Na, fcc Sr (ferromagnetic in r²SCAN, unlike the real metal; the moments lower that metal by about 8 meV per Sr atom), Np's fitted energy and solid Br₂.", "The magnetic order is undecided, since the lowest states are too close to rank with confidence.", "Occupations of the f shells' natural orbitals, out of 1 for each spin, with U = 1 eV on Np: Np, majority 1.00 × 3, 0.18, 0.16, 0.15, 0.00 and minority 0.10, 0.09 × 2, 0.03, 0.02 × 2, 0.00. These 5f orbitals are found without spin–orbit coupling, which would mix them, so the real states are combinations of them.", "The electrons with a U may settle in several states, and this is the lowest that a search found in this cell."]}, "run_times": {"relaxation_and_ground_state": ["The learned potential PET-OMat, first guess at the structure, which DFT may not use (12 atoms): 16 s on 4 vCPUs (AMD EPYC).", "r²SCAN+U single point, 8 runs: from 26 s (12 atoms, 24 k-points, light settings) to 88 s (24 atoms, 8 k-points, spin-polarised, light settings) on 4 vCPUs (Intel Xeon), summing to 7.8 min.", "r²SCAN+U single point, 11 runs (spin-polarised): from 11 s (24 atoms, 12 k-points, light settings) to 78 s (24 atoms, 54 k-points) on 16 vCPUs, summing to 6.8 min.", "r²SCAN+U search for the lowest filling of the orbitals, 2 runs (spin-polarised, light settings): 56 s (12 atoms, 8 k-points) and 94 s (24 atoms, 4 k-points) on 4 vCPUs (Intel Xeon).", "r²SCAN+U relaxation (12 atoms, 24 k-points, spin-polarised, 10 steps): 1.9 min on 16 vCPUs (Intel Xeon).", "r²SCAN+U single point with band energies, 3 runs (24 atoms, spin-polarised): from 38 s (54 k-points, bands at 42 k-points) to 2.9 min (54 k-points, bands at 54 k-points) on 16 vCPUs, summing to 4.3 min.", "r²SCAN+U+SOC single point with band energies (24 atoms, 8 k-points, bands at 14 k-points): 9.8 min on 16 vCPUs (Intel Xeon).", "Together these used 6.8 vCPU-hours."]}}